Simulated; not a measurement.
{"formula": "Y3Ni3Sb4", "space_group": "I-43d", "property": "band gap", "method": {"name": "HSE06, without phonons or spin–orbit coupling, but for the values that name the coupling", "program": "dft", "known_error": "In our tests HSE06 closed several narrow gaps, of up to 0.3 eV, and an optical one of 0.75 eV. A zero can also be false where the real crystal has a lower symmetry."}, "structure": {"cell": {"a": 9.473}, "sites": [["Y", "12a", 0.375, 0, 0.25], ["Ni", "12b", 0.875, 0, 0.25], ["Sb", "16c", 0.0689, 0.0689, 0.0689]], "relaxed_in": "r²SCAN", "starting_structure": "a calculated one from the Alexandria database"}, "values": {"band_gap_eV": 0.0, "band_gap_with_spin_orbit_eV": 0.0}, "ground_state": {"method": "r²SCAN", "program": "dft", "energy_above_hull_meV_per_atom": 50, "band_gap_eV": 0.0, "band_gap_with_spin_orbit_eV": 0.0, "magnetic_order": "none"}, "notes_on_the_results": {"notes": ["When HSE06 is made self-consistent with spin–orbit coupling, there is still no gap."]}, "run_times": {"this_property": ["HSE06 single point (20 atoms, 32 k-points): 71 s on 16 vCPUs (Intel Xeon).", "r²SCAN+SOC single point with band energies (20 atoms, 4×4×4 k-mesh, with a search for the band edges over many further k-points): 66 s on 16 vCPUs (Intel Xeon).", "HSE06+SOC single point with band energies (20 atoms, 32 k-points, bands at 1 k-point): 14 min on 16 vCPUs (Intel Xeon).", "Together these used 4.3 vCPU-hours."]}}